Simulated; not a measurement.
{"formula": "BaSrAg2Zn2", "space_group": "P-3m1", "property": "relaxed structure and formation energy", "method": {"name": "r²SCAN", "program": "dft", "known_error": "On alloys and other crystals with few anions or none in our tests, it missed measured formation enthalpies by 0.05 eV per atom and volumes by 1.5% on average. Its competing phases and elements may have used one too. Put on one zero, their energies agreed within 0.13 meV per atom in nine of ten, but about one magnetic run in fifty ended in another state."}, "notes": ["A learned potential took the relaxation's first steps, and DFT finished it. No distortion of lower symmetry was looked for, except any that an order of spins or orbitals brings, so the crystal may be unstable against one.", "The hull is built from a list of measured and predicted phases of these elements, in the same method. Most of those were relaxed by a learned potential and then loosely by DFT, which in a few left the potential's cell as it was.", "In our tests the cohesive energies of 22 transition metals missed by 0.4 eV per atom on average, and a compound carries its elements' errors in proportion.", "The states at the Fermi level are averaged over about 0.1 eV.", "The formation energy is relative to bcc Ba, fcc Sr (ferromagnetic in r²SCAN, unlike the real metal; the moments lower that metal by about 8 meV per Sr atom), fcc Ag and hcp Zn.", "Our list of phases has no other structure of this formula, so none was compared."], "structure": {"cell": {"a": 4.653, "c": 8.77}, "sites": [["Ba", "1a", 0, 0, 0], ["Sr", "1b", 0, 0, 0.5], ["Ag", "2d", "1/3", "2/3", 0.2682], ["Zn", "2d", "1/3", "2/3", 0.7321]], "relaxed_in": "r²SCAN", "before_relaxation": {"source": "a calculated one from the Alexandria database", "space_group": "P-3m1", "cell": {"a": 4.749, "c": 8.59}, "sites": [["Ba", "1a", 0, 0, 0], ["Sr", "1b", 0, 0, 0.5], ["Ag", "2d", "1/3", "2/3", 0.2697], ["Zn", "2d", "1/3", "2/3", 0.7314]]}}, "values": {"formation_energy_eV_per_atom": -0.258, "energy_above_hull_meV_per_atom": 18, "cohesive_energy_eV_per_atom": 2.34, "band_gap_eV": 0.0, "states_at_fermi_level_per_eV_per_atom": 0.57, "unenhanced_sommerfeld_coefficient_mJ_per_K2_per_mol_of_atoms": 1.35, "density_g_per_cm3": 5.77, "volume_Å3_per_atom": 27.4, "magnetic_order": "none", "dimensions_of_bonding": 3, "is_polar": false, "nearest_neighbours_Å": {"Ag–Zn": 2.69, "Sr–Ag": 3.37, "Ba–Zn": 3.57}, "neighbours": {"Ba": "6 Zn at 3.57 Å and 6 Ag at 3.57 Å", "Sr": "6 Ag at 3.37 Å and 6 Zn at 3.37 Å", "Ag": "3 Zn at 2.69 Å, 3 Sr at 3.37 Å and 3 Ba at 3.57 Å", "Zn": "3 Ag at 2.69 Å, 3 Sr at 3.37 Å and 3 Ba at 3.57 Å"}, "lowest_mixture_of_other_formulas": [{"formula": "BaZn5", "space_group": "Cmcm", "share_of_atoms": 0.4, "formation_energy_eV_per_atom": -0.26, "structure_is_from": "the Materials Project"}, {"formula": "SrAg", "space_group": "Pnma", "share_of_atoms": 0.333, "formation_energy_eV_per_atom": -0.29, "structure_is_from": "the Materials Project"}, {"formula": "BaAg2", "space_group": "P6/mmm", "share_of_atoms": 0.2, "formation_energy_eV_per_atom": -0.291, "structure_is_from": "the Materials Project"}, {"formula": "BaAg", "space_group": "Pnma", "share_of_atoms": 0.067, "formation_energy_eV_per_atom": -0.267, "structure_is_from": "the Materials Project"}], "energy_above_that_mixture_meV_per_atom": 18}, "notes_on_the_results": {"notes": ["The BaAg₂ in the mixture lies 7 meV per atom below a measured form, which is in space group Imma (COD 2009180).", "No lower state came from starting with parallel spins."]}, "run_times": {"relaxation_and_ground_state": ["The learned potential PET-MAD, first guess at the structure, which DFT may not use (6 atoms): 12 s on 4 vCPUs (AMD EPYC).", "r²SCAN single point, 5 runs (6 atoms): from 6 s (243 k-points, light settings) to 15 s (648 k-points) on 4 vCPUs (AMD EPYC), summing to 53 s.", "r²SCAN relaxation (6 atoms, 288 k-points, 4 steps): 14 s on 4 vCPUs (AMD EPYC).", "r²SCAN single point with band energies (6 atoms, 375 k-points, bands at 161 k-points): 28 s on 4 vCPUs (AMD EPYC).", "Together these used 7.1 vCPU-minutes."]}}